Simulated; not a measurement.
{"formula": "C15H10BF2N3O2", "space_group": "P-1", "property": "effective masses", "method": {"name": "r²SCAN+rVV10 without spin–orbit coupling or phonons, as the bare bands' conductivity masses, averaged over each edge's carriers at 300 K", "program": "The DFT code and BoltzTraP2 26.3.1"}, "notes": ["A carrier's mass is the harmonic mean over directions.", "The distance to the next band is the least at one k-point, among the states within 0.1 eV of the edge.", "Values are capped at 50 mₑ. A heavier mass is only rough, and the interpolation's noise can make it far too light.", "Coordinates of k are in the reciprocal axes of the conventional cell."], "caution": "The crystal's structure or ground state is in some doubt; see the notes after the results.", "values": {"electron_mass_mₑ": 4.3, "electron_masses_by_direction_mₑ": {"at 19° from [110]": 2.1, "at 17° from [1−11]": 6.2, "at 10° from [10−1]": 16}, "electron_density_of_states_mass_mₑ": 3.9, "effective_density_of_conduction_states_at_300_K_per_cm3": 2e+20, "conduction_bottom_at": "zone-boundary point k = (0.5, 0, 0)", "distance_to_the_next_conduction_band_eV": 0.02, "hole_mass_mₑ": 6.7, "hole_masses_by_direction_mₑ": {"at 16° from [1−10]": 2.8, "at 16° from [110]": 12, "at 2° from the normal to the ab plane": "over 50"}, "hole_density_of_states_mass_mₑ": 8.9, "effective_density_of_valence_states_at_300_K_per_cm3": 6.7e+20, "valence_top_at": "zone-boundary point k = (0.5, 0, 0.5)", "distance_to_the_next_valence_band_eV": 0.01}, "structure": {"cell": {"a": 7.862, "b": 7.844, "c": 10.808, "alpha": 87.73, "beta": 83.81, "gamma": 73.02}, "sites": [["C", "2i", 0.0088, 0.0076, 0.2473], ["C", "2i", 0.044, 0.1942, 0.4216], ["C", "2i", 0.0438, 0.5764, 0.1429], ["C", "2i", 0.0634, 0.825, 0.2208], ["C", "2i", 0.1185, 0.0809, 0.3203], ["C", "2i", 0.1522, 0.2621, 0.4867], ["C", "2i", 0.1427, 0.8804, 0.8017], ["C", "2i", 0.1928, 0.5284, 0.2107], ["C", "2i", 0.2058, 0.6838, 0.2606], ["C", "2i", 0.217, 0.6936, 0.7961], ["C", "2i", 0.3029, 0.0362, 0.2857], ["C", "2i", 0.3343, 0.2154, 0.4495], ["C", "2i", 0.3537, 0.6476, 0.8731], ["C", "2i", 0.3619, 0.8066, 0.9239], ["C", "2i", 0.4117, 0.1026, 0.3502], ["H", "2i", 0.0108, 0.5087, 0.9065], ["H", "2i", 0.098, 0.7727, 0.5496], ["H", "2i", 0.0968, 0.3493, 0.5654], ["H", "2i", 0.1749, 0.6046, 0.7413], ["H", "2i", 0.2795, 0.3949, 0.2199], ["H", "2i", 0.3035, 0.6957, 0.3199], ["H", "2i", 0.361, 0.9517, 0.2065], ["H", "2i", 0.4381, 0.5153, 0.8905], ["H", "2i", 0.4523, 0.8258, 0.9873], ["H", "2i", 0.4459, 0.9307, 0.676], ["B", "2i", 0.208, 0.1451, 0.9073], ["O", "2i", 0.3814, 0.4015, 0.5943], ["O", "2i", 0.3879, 0.7696, 0.513], ["N", "2i", 0.0336, 0.247, 0.8516], ["N", "2i", 0.2367, 0.9459, 0.881], ["N", "2i", 0.4502, 0.288, 0.5149], ["F", "2i", 0.1954, 0.1752, 0.0343], ["F", "2i", 0.3505, 0.2013, 0.8489]], "relaxed_in": "r²SCAN+rVV10", "starting_structure": "a measured one from the Crystallography Open Database"}, "ground_state": {"method": "r²SCAN+rVV10", "program": "dft", "energy_above_hull_meV_per_atom": 343, "magnetic_order": "none"}, "notes_on_the_results": {"notes": ["The valence band comes within 0.02 eV of its top at the zone-boundary point k = (0.5, 0, 0) too.", "Holes, whose edge lies at the zone-boundary point k = (0.5, 0, 0.5): 2.81 mₑ at 16° from [1−10], 12.5 at 16° from [110] and 80 at 2° from the normal to the ab plane, with a harmonic mean of 6.70. Their band comes within 0.02 eV of that edge at the zone-boundary point k = (0.5, 0, 0), where the gap counts as direct. Their density-of-states mass, with all bands and valleys, is 8.89 mₑ. At the edge's own wavevector, the next band lies 0.02 eV lower. Among the states within 0.1 eV of the edge, that vertical distance falls to about 0.01 eV.", "The remaining notes are on the crystal's structure and ground state.", "Its volume ends 7% smaller than in the measured structure from which it began. The calculation leaves out thermal and zero-point expansion.", "In our tests on crystals of molecules, so narrow a gap in r²SCAN+rVV10 was typically 25 to 40% narrower than HSE06's, which may itself be too narrow."], "on_the_method": {"known_error": "We have no test on crystals of molecules or on bands as narrow as its electrons' and holes', whose masses depend strongly on the functional, and whose real carriers often hop as small polarons."}}, "run_times": {"this_property": ["r²SCAN+rVV10 single point with band energies, 5 runs (66 atoms, 18 k-points): from 15 s (bands at 51 k-points) to 2.0 min (bands at 320 k-points) on 16 vCPUs, summing to 5.7 min.", "BoltzTraP2, band interpolation and Boltzmann transport (66 atoms, 4 bands, 506 irreducible k-points): 4 s on 4 vCPUs (AMD EPYC).", "Together these used 91 vCPU-minutes."]}}